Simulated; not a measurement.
{"formula": "Cu2O(SO4)", "space_group": "C2/m", "property": "relaxed structure and ground state", "method": {"name": "r²SCAN+D3", "program": "dft", "in_general": "The crystal is relaxed with density functional theory in a plane-wave PAW code, using r²SCAN+D3, with spin. That is r²SCAN, a meta-GGA functional, with the D3(BJ) correction for dispersion forces. DFT starts from a learned potential's guess (PET-MAD or PET-OMat) where that lies near the starting structure, and from the starting structure too where the guess goes far. A few collinear magnetic orders are tried wherever a moment survives, and the relaxation keeps the starting symmetry unless such an order lowers it. All this is at 0 K, for perfectly ordered crystals, without zero-point energy, spin–orbit coupling or a Hubbard U. D3 adds an attraction between pairs of atoms, whose strength goes by their elements and their numbers of neighbours. It is used with Becke–Johnson damping and without its three-body term. D4 has one, but its pair terms differ too, since they depend on charges and have other fitted numbers. In the binding between layers, chains or molecules, that difference outweighed the triples in about half of 38 crystals that we compared. For some elements the pairs' strength can change abruptly with the number of neighbours, which put steps of up to 75 meV per atom in the energies of their measured crystals as we scaled the cells. Such steps turned up with Cr, Mn, Fe, Co, Ni, Ge, Mo, Tc, Ru, Pd, In, Sn, W, Re, Tl and Pb, though seldom with some of them."}, "structure": {"cell": {"a": 9.297, "b": 6.268, "c": 7.581, "beta": 122.01}, "sites": [["Cu", "4e", 0.25, 0.25, 0], ["Cu", "4i", 0.0712, 0, 0.2196], ["S", "4i", 0.4027, 0, 0.6832], ["O", "4i", 0.1501, 0, 0.0216], ["O", "4i", 0.2968, 0, 0.4552], ["O", "4i", 0.3044, 0, 0.7821], ["O", "8j", 0.0149, 0.3068, 0.7459]], "relaxed_in": "r²SCAN+D3", "starting_structure": "a measured one from the Crystallography Open Database", "before_relaxation": {"space_group": "C2/m", "cell": {"a": 9.37, "b": 6.319, "c": 7.639, "beta": 122.34}, "sites": [["Cu", "4e", 0.25, 0.25, 0], ["Cu", "4i", 0.0721, 0, 0.2182], ["S", "4i", 0.3976, 0, 0.6843], ["O", "4i", 0.1514, 0, 0.0217], ["O", "4i", 0.2947, 0, 0.4593], ["O", "4i", 0.2962, 0, 0.7768], ["O", "8j", 0.0084, 0.3094, 0.7502]]}}, "values": {"volume_Å3_per_atom": 11.71, "density_g_per_cm3": 4.24, "formation_energy_eV_per_atom": -1.089, "band_gap_eV": 1.11, "least_direct_gap_eV": 1.12, "magnetic_order": "antiferromagnetic", "net_spin_moment_μB_per_formula_unit": 0.0, "largest_atomic_spin_moment_μB": 0.65}, "measured": ["Measured at an unlisted temperature: a = 9.370 Å, b = 6.319 Å, c = 7.639 Å and β = 122.34° (Effenberger, Monatshefte für Chemie - Chemical Monthly, 1985; COD 9009694). The relaxed volume is 2.0% smaller. In the measured cell, the relaxed fractional coordinates put every atom within 0.09 Å of its measured place."], "notes_on_the_results": {"notes": ["Relaxed Cu₂O(SO₄): space group C2/m, 16 atoms in the primitive cell, 11.71 Å³ per atom, 4.24 g/cm³", "Neighbours: Cu1 has 6 O (2 at 1.87, 2 at 2.04 and 2 at 2.52 Å) [CuO₆ octahedron, uneven bonds, angles 79 to 101°]. Cu2 has 5 O at 1.89 to 2.15 Å [distorted CuO₅ trigonal bipyramid]. S has 4 O (1 at 1.46, 1 at 1.47 and 2 at 1.50 Å). O1 has 4 Cu (2 at 1.87, 1 at 1.89 and 1 at 1.99 Å). O2 has 1 S at 1.47 Å and 1 Cu at 1.90 Å (S–O–Cu 145°). O3 has 1 S at 1.46 Å and 2 Cu at 2.52 Å. O4 has 1 S at 1.50 Å and 2 Cu at 2.04 and 2.15 Å. The shortest Cu–Cu distance is 2.86 Å.", "Formation energy: −1.089 eV per atom, from fcc Cu (space group Fm-3m), orthorhombic S₈ (space group Fddd) and O₂ molecules.", "Magnetism: antiferromagnetic, with no net moment. Spins are parallel out to 2.86 Å, and opposed in half of the Cu1–Cu2 pairs at 2.98 Å and in all of the Cu1–Cu1 pairs at 3.13 Å. The spins form (010) layers 1.6 Å apart, two up and two down. The moments within atomic spheres, whose radii are about 0.4 of each atom's shortest bond and so grow with it, are Cu1 ±0.63; Cu2 ±0.65; O1 ±0.20; O4 ±0.05 and ±0.02 μB.", "This is the lowest state found from 15 collinear starts. On the structure relaxed from parallel spins, rougher runs with fewer k-points give the states these energies in meV per Cu, by the share of pairs that are opposed: this order (none of Cu2–Cu2 at 2.88 Å, half of Cu1–Cu2 at 2.96 Å, none of Cu1–Cu1 at 4.65 Å and all of Cu2–Cu2 at 4.90 Å), −8.2; none of Cu2–Cu2 at 2.88 Å, half of Cu1–Cu2 at 2.96 Å, none of Cu1–Cu1 at 4.65 Å and none of Cu2–Cu2 at 4.90 Å, −8.1; none of Cu2–Cu2 at 2.88 Å, half of Cu1–Cu2 at 2.96 Å, all of Cu1–Cu1 at 4.65 Å and none of Cu2–Cu2 at 4.90 Å, −6.8; all of Cu2–Cu2 at 2.88 Å, none of Cu1–Cu2 at 2.96 Å, all of Cu1–Cu1 at 4.65 Å and all of Cu2–Cu2 at 4.90 Å, −4.1; parallel, 0. With each relaxed and with the full k-points, this state lies 11.4 meV per Cu below parallel spins. The list leaves out further states, from −5.3 up.", "This order shifts atoms by up to 0.02 Å, which is averaged out in the structure above. Before that averaging, Cu1 has 6 O (4 at 1.87 to 2.05 and 2 at 2.50 to 2.53 Å).", "Band gap (r²SCAN+D3): 1.11 eV, indirect. The least direct gap is 1.12 eV. That is in the zone of the magnetic cell, which is twice as large as the crystal's primitive cell and folds its bands."]}, "run_times": {"this_calculation": ["r²SCAN+D3 single point, 6 runs (16 atoms): from 12 s (64 k-points, light settings) to 22 s (64 k-points, spin-polarised, light settings) on 4 vCPUs (Intel Xeon), summing to 1.7 min.", "r²SCAN+D3 single point, 16 runs (spin-polarised): from 5 s (32 atoms, 32 k-points, light settings) to 22 s (32 atoms, 120 k-points) on 16 vCPUs, summing to 2.8 min.", "r²SCAN+D3 relaxation, 4 runs (spin-polarised): from 10 s (16 atoms, 100 k-points, 7 steps) to 19 s (16 atoms, 100 k-points, 8 steps) on 16 vCPUs, summing to 63 s.", "r²SCAN+D3 single point with band energies, 2 runs (32 atoms, 120 k-points, spin-polarised): 44 s (bands at 47 k-points) and 2.8 min (bands at 85 k-points) on 16 vCPUs.", "s-dftd3, D3 dispersion energies at several volumes (16 atoms): 1 s on 4 vCPUs (AMD EPYC).", "Together these used 2.1 vCPU-hours."]}}